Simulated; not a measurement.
{"formula": "Mg8IrGe2", "space_group": "C2/m", "property": "optical response and colour of a metal", "method": {"name": "r²SCAN", "program": "dft", "known_error": "In our tests on 21 metals, its reflectance near 633 nm missed the measured one by 4 percentage points in the median, but by 19 to 28 in copper, TiN and AuAl₂, and in an earlier test by 38 in VN."}, "notes": ["The spectrum is that of independent particles, without local fields or spin–orbit coupling. The free electrons' damping isn't calculated, but taken as 0.1 eV. The transitions between bands are smeared by 0.1 eV, and their lifetimes, which would smooth peaks and dips, are left out.", "A reflectance is a flat surface's at normal incidence, and the colour is that of its mirror reflection in daylight. They and ε are means over polarisations. The film is free-standing and has that mean ε, and the sunlight is AM1.5G. The sphere is far smaller than the wavelength, and a value for a range is a mean over photon energy.", "The lowest plasmon is taken as the first energy at which ε₁ rises through zero with an ε₂ under 2, or under 5 if that zero is sharp. The strongest peak of energy loss can lie far higher. Over 8 eV ε₁ often grazes zero, so the plasmon can be many eV wide, and another zero could have counted. Its energy hasn't been tested against measurement."], "structure": {"cell": {"a": 15.661, "b": 4.45, "c": 6.666, "beta": 113.76}, "sites": [["Mg", "4i", 0.0957, 0, 0.4333], ["Mg", "4i", 0.1603, 0, 0.9383], ["Mg", "4i", 0.3183, 0, 0.7314], ["Mg", "4i", 0.4751, 0, 0.1964], ["Ir", "2a", 0, 0, 0], ["Ge", "4i", 0.321, 0, 0.3173]], "relaxed_in": "r²SCAN", "starting_structure": "a calculated one from the Alexandria database"}, "values": {"unscreened_plasma_energy_of_free_electrons_eV": 3.09, "least_unscreened_plasma_energy_over_polarisations_eV": 2.08, "polarisation_of_plasmon_and_onset": "in the direction in which the crystal conducts best", "lowest_plasmon_eV": 13.42, "interband_onset_eV": null, "reflectance_percent": {"450 nm": 63, "550 nm": 58, "633 nm": 58, "650 nm": 58}, "permittivity_at_633_nm": {"ε1": 8.0, "ε2": 31}, "interband_ε2": {"0.5 eV": 31, "0.75 eV": 19, "1 eV": 18, "1.25 eV": 25, "1.5 eV": 35, "2 eV": 31, "3 eV": 19, "5 eV": 4.8}, "colour_CIELAB": {"L*": 81, "a*": 1, "b*": -4, "C*": 4}, "sunlight_absorbed_by_an_opaque_piece_percent": 43, "daylight_through_a_10_nm_film_percent": 14, "width_of_hyperbolic_range_eV": 0.0, "absorption_of_a_small_sphere_in_water_um2_per_um3": {"400 to 700 nm": 10, "700 to 1350 nm": 3.3}, "mean_interband_ε2_from_800_to_2500_nm": 24}, "ground_state": {"method": "r²SCAN", "program": "dft", "energy_above_hull_meV_per_atom": 82, "magnetic_order": "none"}, "notes_on_the_results": {"notes": ["The free electrons' plasma energy is 3.09 eV (3.6 along b, 3.4 at 13° from a and 2.1 at 36° from c). The plasmon is given for light polarised in the direction in which the crystal conducts best. That polarisation's ε₁ first rises through zero at 0.79 eV, but with an ε₂ of 18 that is too damped to count as a plasmon. The lowest zero that is sharp, or has little loss, is the plasmon at 13.42 eV.", "Up to 8 eV, the mean ε₂ of the transitions between bands has a local peak of 35 at 1.5 eV. For light polarised in the direction in which the crystal conducts best, the ε₂ of the transitions between bands is already over 1 at 0.3 eV, the lowest energy that is looked at, so no onset is given. A clear window, in which it stays under 1 just above the plasmon, is looked for only where the plasmon lies under 5 eV.", "The absorption of a small sphere of it in water has no strong, clear peak between 0.5 and 5 eV, but rises to 87 μm² per μm³ by 5 eV. The sphere's plasmon needs ε₁ near −3.5 and a small ε₂.", "From 0.3 eV, the lowest energy that is looked at, to 0.79 eV, ε₁ is negative for one polarisation and positive for another, and that is the widest of several such stretches. But to count as hyperbolic it has to be larger in size than ε₂ in both, and no such range is 0.05 eV wide. Within that stretch it comes nearest at 0.43 eV, where ε is −28 + 46i along b and 19 + 32i at 37° from c."]}, "run_times": {"this_property": ["r²SCAN single point with independent-particle optics (11 atoms, 320 k-points, 80-point k-mesh for the optics, 130 bands, k·p interpolation between the k-points): 28 s on 16 vCPUs (AMD EPYC)."]}}